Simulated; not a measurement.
{"material": "amorphous Ge₄₀Se₃₉S₂₁", "family": "selector and phase-change alloys", "design": {"base": "Ge", "second": "Se", "second_percent": 39, "third": "S", "third_percent": 21, "fourth": null, "fourth_percent": 0}, "nominal_atomic_percent": {"Ge": 40.0, "S": 21.0, "Se": 39.0}, "method": "One cell of this glass, which learned potentials quenched from the melt and DFT then relaxed. One cell's values scatter about the glass's. The melts were cooled under a load, which was chosen to bring six trial glasses near their measured densities. So fast a quench leaves more disorder than a real glass has, and the composition may really crystallise or unmix. VASP then calculated the cells in r²SCAN+rVV10 at one k-point, without spin. A learned potential proposes how the ions follow a strain or a field, and directions in which it slides are pinned. That can leave one cell's modulus a fifth too high. The moduli are Voigt's averages, an upper bound. Neighbours are counted within 0.4 Å of the sum of their covalent radii but not across four-membered rings, and their means are over the atoms. The mean bond length averages each kind of bond's median. The formation energy is from the elements' crystals and molecules, with no correction. The electrons' responses are plain r²SCAN's. The spectrum is of independent electrons on a finer mesh, with the empty bands raised by HSE06's shift. Tauc's line is fitted where α is 100,000 to 400,000 per cm. The index is at 1550 nm, from that spectrum alone. The index leaves out the defects' absorption, below the Tauc gap or under 0.25 eV in r²SCAN. A nearly gapless cell's index can be a fifth from the others'.", "check_against_measurements": {"summary": "Against measurements on chalcogenide films and glasses, this method's mean error, and its root-mean-square error in a change, were: density 3% low and 4% (32 cases, and 1 with no value); Young's modulus 14% low and 20% (32 cases); index 7% high and 11% (18 cases); dielectric constant κ 4% high and 24% (8 cases, and 2 with no value); Tauc gap 22% low and 29% (27 cases). Over amorphous materials of all sorts, they were 1% high and 2% for 50 bond lengths, and 1% high and 13% for 53 coordination numbers. Between like materials the Tauc gap did no better than predicting no change. There were too few cases to judge dielectric constant κ. No formation energy or thermal conductivity was compared.", "properties": {"density": {"bar": "met", "least_change_taken_as_resolved": "10%"}, "Young's modulus": {"bar": "missed, with an error in a change of 20%, against a bar of 13% and 44% for predicting no change", "least_change_taken_as_resolved": "22%"}, "refractive index": {"bar": "missed, with an error in a change of 11%, against a bar of 3.5% and 22% for predicting no change", "least_change_taken_as_resolved": "13%"}, "mean bond length": {"bar": "missed, with an error in a change of 2.7% among films, against a bar of 2% and 22% for predicting no change", "least_change_taken_as_resolved": "4%"}, "mean coordination number": {"bar": "missed, with an error in a change of 13% (15% among films), against a bar of 10% and 69% for predicting no change", "least_change_taken_as_resolved": "17%"}}, "failed": {"Tauc gap, between like materials": "an error in a change of 29%, against a bar of 9% and 24% for predicting no change"}}, "atoms_in_the_cell": {"Ge": 40, "S": 21, "Se": 39}, "density_g_per_cm3": 4.082, "youngs_modulus_gpa": 23.13, "mean_coordination": 2.78, "mean_bond_length_angstrom": 2.359, "formation_energy_ev_per_atom": -0.197, "static_dielectric_constant": 12.49, "refractive_index": 2.715, "tauc_gap_ev": 1.413, "bulk_modulus_gpa": 18.79, "shear_modulus_gpa": 8.931, "electronic_dielectric_constant": 7.132, "hse06_gap_between_levels_at_gamma_ev": 1.318, "failures": [], "structure_from_the_learned_potential": {"cubic_cell_side_angstrom": 13.901, "positions_angstrom": {"Ge": [[12.714, 13.886, 12.271], [4.48, 12.063, 6.369], [4.974, 6.756, 9.823], [10.347, 13.74, 9.709], [6.06, 7.13, 3.248], [11.119, 7.007, 11.805], [13.206, 4.807, 10.068], [2.031, 1.865, 12.878], [5.229, 0.503, 13.161], [3.179, 3.146, 3.753], [1.683, 4.337, 6.569], [3.493, 6.369, 3.709], [13.004, 5.47, 0.368], [1.649, 0.804, 6.862], [13.309, 8.389, 0.468], [8.663, 11.112, 7.973], [2.741, 13.052, 1.445], [9.589, 3.704, 5.32], [10.816, 12.433, 1.0], [7.464, 1.228, 5.778], [12.033, 10.791, 6.295], [13.048, 4.887, 3.696], [0.814, 10.871, 3.924], [9.553, 9.513, 1.006], [0.264, 7.792, 5.429], [13.625, 12.495, 9.052], [8.423, 8.884, 4.729], [10.327, 5.225, 8.579], [2.324, 9.072, 9.154], [5.954, 10.6, 3.059], [8.017, 5.271, 11.469], [4.044, 9.271, 12.029], [10.99, 1.538, 3.177], [4.925, 3.69, 12.132], [6.132, 9.603, 8.765], [4.704, 0.527, 3.959], [7.48, 1.773, 10.851], [4.62, 9.724, 0.833], [7.112, 3.823, 3.311], [1.072, 9.848, 1.651]], "S": [[0.785, 6.652, 3.597], [6.062, 12.433, 4.676], [3.329, 4.72, 2.155], [0.832, 6.713, 13.756], [13.469, 12.054, 11.259], [8.127, 8.949, 7.926], [5.971, 8.982, 4.744], [9.005, 7.034, 12.458], [11.891, 4.946, 12.341], [11.473, 3.492, 9.304], [2.904, 8.607, 1.901], [5.517, 2.558, 0.043], [9.628, 3.645, 3.075], [5.938, 5.675, 12.306], [1.79, 13.058, 8.563], [11.519, 10.571, 2.002], [12.698, 13.631, 0.546], [12.975, 10.463, 8.278], [1.69, 9.517, 5.503], [6.883, 1.448, 3.495], [10.634, 0.569, 11.777]], "Se": [[13.119, 12.348, 4.9], [6.366, 11.959, 8.372], [8.424, 6.755, 3.496], [10.127, 1.438, 5.684], [9.393, 11.474, 13.336], [4.399, 8.4, 7.745], [6.293, 8.735, 10.971], [7.296, 3.863, 5.917], [3.297, 0.181, 11.839], [5.121, 13.098, 1.214], [1.839, 1.365, 1.317], [1.665, 11.49, 0.037], [5.471, 2.735, 10.04], [8.805, 3.213, 12.243], [10.714, 5.558, 6.257], [12.215, 9.031, 12.312], [6.242, 7.96, 0.996], [8.372, 10.699, 2.92], [8.607, 1.205, 8.838], [11.89, 8.603, 5.352], [11.601, 7.081, 9.449], [7.998, 5.363, 9.077], [3.886, 4.726, 5.745], [2.473, 12.598, 3.765], [9.395, 0.052, 2.13], [1.704, 2.906, 8.397], [13.354, 3.563, 1.573], [2.621, 4.109, 12.326], [9.764, 11.462, 10.012], [9.851, 11.81, 6.068], [7.117, 13.642, 12.009], [4.288, 0.659, 6.578], [2.829, 7.301, 10.979], [11.669, 7.028, 1.569], [13.893, 1.957, 11.688], [0.667, 6.38, 7.338], [0.711, 3.17, 4.71], [12.196, 0.297, 8.293], [3.338, 10.914, 10.439]]}}, "structure_relaxed_by_dft": {"cubic_cell_side_angstrom": 13.939, "positions_angstrom": {"Ge": [[12.783, 0.006, 12.31], [4.451, 12.097, 6.43], [4.845, 6.625, 9.666], [10.395, 13.795, 9.73], [6.027, 7.188, 3.12], [11.159, 6.995, 11.867], [13.274, 4.964, 9.978], [2.084, 1.812, 12.898], [5.297, 0.497, 13.252], [3.336, 3.285, 3.805], [1.732, 4.421, 6.598], [3.499, 6.607, 3.742], [13.017, 5.433, 0.393], [1.643, 0.893, 6.945], [13.322, 8.351, 0.535], [8.689, 11.106, 8.004], [2.795, 13.039, 1.412], [9.557, 3.728, 5.388], [10.932, 12.493, 1.046], [7.456, 1.194, 5.855], [12.077, 10.875, 6.332], [13.014, 4.887, 3.762], [0.851, 10.906, 3.911], [9.633, 9.598, 1.04], [0.233, 7.849, 5.44], [13.694, 12.591, 9.1], [8.489, 8.837, 4.68], [10.323, 5.272, 8.603], [2.278, 9.022, 8.955], [5.936, 10.62, 3.034], [8.018, 5.319, 11.531], [3.737, 9.0, 11.945], [11.056, 1.592, 3.276], [4.973, 3.702, 12.239], [6.151, 9.496, 8.742], [4.769, 0.467, 4.021], [7.547, 1.791, 10.95], [4.51, 9.779, 0.53], [7.13, 3.782, 3.308], [1.072, 9.819, 1.667]], "S": [[0.643, 6.729, 3.58], [6.061, 12.459, 4.766], [3.351, 4.864, 2.217], [0.834, 6.682, 13.887], [13.474, 12.092, 11.289], [8.211, 8.918, 8.02], [6.036, 8.988, 4.724], [9.033, 7.083, 12.5], [11.969, 4.943, 12.342], [11.568, 3.569, 9.227], [2.94, 8.589, 1.806], [5.543, 2.558, 0.122], [9.659, 3.656, 3.133], [5.938, 5.717, 12.376], [1.821, 13.228, 8.686], [11.596, 10.635, 2.079], [12.79, 13.729, 0.555], [13.083, 10.55, 8.291], [1.708, 9.546, 5.497], [6.957, 1.398, 3.553], [10.708, 0.606, 11.794]], "Se": [[13.186, 12.387, 4.895], [6.366, 11.877, 8.398], [8.367, 6.688, 3.363], [10.131, 1.478, 5.811], [9.564, 11.532, 13.374], [4.476, 8.302, 7.613], [6.103, 8.598, 10.932], [7.255, 3.864, 5.943], [3.384, 0.12, 11.887], [5.199, 13.021, 1.189], [1.953, 1.333, 1.298], [1.62, 11.496, 0.056], [5.508, 2.702, 10.154], [8.828, 3.274, 12.332], [10.628, 5.649, 6.27], [12.296, 8.995, 12.373], [6.319, 8.235, 0.927], [8.383, 10.757, 2.941], [8.639, 1.242, 8.906], [11.905, 8.666, 5.452], [11.606, 7.129, 9.486], [7.999, 5.351, 9.131], [3.939, 4.856, 5.861], [2.462, 12.685, 3.752], [9.514, 0.096, 2.155], [1.747, 3.013, 8.455], [13.34, 3.526, 1.612], [2.656, 4.072, 12.374], [9.805, 11.512, 10.029], [9.867, 11.844, 6.095], [7.246, 13.718, 12.165], [4.274, 0.668, 6.639], [2.587, 7.088, 10.656], [11.601, 6.985, 1.526], [0.053, 1.955, 11.707], [0.638, 6.437, 7.362], [0.773, 3.244, 4.75], [12.235, 0.308, 8.294], [3.153, 10.773, 10.452]]}}, "run_times": ["melt and quench on a learned NEP in LAMMPS, and an anneal on PET-MAD-S 1.6, 6 runs (100 atoms): 835 to 842 s each on 4 vCPUs (Intel Xeon).", "r²SCAN+rVV10 relaxation in VASP, 6 runs (100 atoms): 468 to 1,353 s each on 16 vCPUs (AMD EPYC, Intel Xeon).", "r²SCAN response to a field in VASP, 4 runs (100 atoms): 992 to 3,648 s each on 16 vCPUs (AMD EPYC, Intel Xeon).", "r²SCAN+rVV10 force constants in VASP, 4 runs (100 atoms): 473 to 790 s each on 16 vCPUs (AMD EPYC).", "r²SCAN+rVV10 elastic constants in VASP, 6 runs (100 atoms): 475 to 1,132 s each on 16 vCPUs (AMD EPYC, Intel Xeon).", "HSE06 levels in VASP, 4 runs (100 atoms): 127 to 198 s each on 16 vCPUs (AMD EPYC).", "r²SCAN optical spectrum in VASP, 4 runs (100 atoms): 549 to 804 s each on 16 vCPUs (AMD EPYC)."]}